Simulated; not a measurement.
{"material": "LaPd₅ on c-BN(110)", "family": "contacts to nitride semiconductors", "design": {"semiconductor": "c-BN", "face": "(110)", "contact": "LaPd5"}, "name": "LaPd₅ on c-BN(110)", "semiconductor": "c-BN", "semiconductor_face": "(110)", "contact": "LaPd5", "contact_structure": "relaxed from COD 1522597", "contact_space_group": "P6/mmm", "spin": "none, so any magnetic order is left out", "terminating_element": null, "segregated_element": null, "method": "Periodic cells of alternating semiconductor and contact, each with two interfaces and its own orientation of the contact, which takes the strain. The learned potential PET-MAD chose each cell's endings and arrangement. Our DFT code then relaxed all but the semiconductor's middle in r²SCAN (PAW, 480 eV). A barrier joins r²SCAN's Fermi level to the bulk's HSE06 band edges through the electrostatic potential in that middle, with spin–orbit coupling in the valence edge. It and the interface energy are means of the cell's two interfaces. The interface energy is against the bulk semiconductor and the strained contact, whose strain energy is the learned potential's, at the chemical potentials given, which are in the middle of any range that is left free, and against the pure element for any added atoms. That with no reservoir has each cell at the potentials that favour it least, of those that the two crystals allow. A relaxation has settled once its forces are under 0.12 eV/Å and the next step promises under 0.03 eV, or once they are under 0.35 eV/Å and two steps have gained under 0.03 eV.", "check_against_measurements": {"summary": "This method failed its comparison with measurements on such contacts. Against published electron barriers of 13 contacts on GaN and AlN, it was 1.16 eV off (root mean square), though studies of n-type and p-type layers differ by more than that among themselves. Within one study, the difference between two contacts was 1.00 eV off, which is worse than the 0.42 eV of predicting none. AlGaN₂, BN, most compounds and interface energies are unchecked. That comparison came before the search was made to favour stoichiometric faces, and a rerun of most of its cases was still worse than predicting none. The calculated gaps of GaN and AlN are 3.15 and 5.61 eV, against a measured 3.43 (Liu et al., MRS Proceedings) and 6.02 (Physical Review B 82, 075208, 2010). So these values are this method's, and aren't known to be a real contact's.", "properties": {}}, "notes": ["with one cell, the barrier is that of the arrangement found, and another search could give a different one", "every interface is clean and at 0 K; the search lets the outer 3 to 4 Å of each crystal mix, which for a reactive metal can take up most or all of the contact, as that may be only 11 Å thick", "the search is short and can miss the lowest arrangement, and the barriers have no image lowering or band bending", "the k-mesh is shifted to leave out the zone's centre, so states at a band's very edge aren't sampled; a negative barrier means that the Fermi level lies in the band, and its size is rough", "VASP supplied the band edges' small steps from the k-mesh to the true extrema, and the spin–orbit shift", "in choosing the cells, any more or less N than a stoichiometric face has was priced at whichever end of the semiconductor's range of chemical potentials favours it least"], "electron_barrier_eV": 2.42, "hole_barrier_eV": 3.36, "hse06_band_gap_eV": 5.78, "interface_energy_J_per_m2": 3.28, "interface_energy_with_no_reservoir_J_per_m2": 3.59, "values_are": "means over the cells", "cells_without_a_result": 0, "barrier_standard_error_eV": 0.27, "barrier_standard_error_is": "from the 0.27 eV by which such a contact's cells usually scatter", "chemical_potentials_against_the_elements_eV": {"B": -1.32, "N": -1.32, "La": -1.82, "Pd": -0.36}, "cells": [{"contact_face": "(10-12)", "contact_strains_percent": [5.5, -4.4], "area_angstrom2": 55.4, "formula": "B84La7N84Pd29", "electron_barrier_eV": 2.42, "hole_barrier_eV": 3.36, "interface_energy_J_per_m2": 3.28, "rough_electron_barriers_at_the_semiconductors_upper_and_lower_faces_from_the_field_in_its_middle_eV": [2.33, 2.51], "k_mesh": [6, 4, 1], "largest_force_eV_per_angstrom": 0.235, "relaxation_settled": true, "thickest_mixed_layer_angstrom": 0.0, "contact_atoms": 36, "contact_atoms_over_3.6_angstrom_from_the_semiconductors": 24, "structure_from_the_learned_potential": {"lattice_angstrom": [[5.11, 0.0, 0.0], [0.0, 10.84, 0.0], [-0.369, 0.555, 30.955]], "species": ["Pd", "Pd", "Pd", "La", "Pd", "Pd", "Pd", "La", "Pd", "Pd", "N", "N", "N", "N", "B", "N", "N", "B", "B", "B", "B", "B", "B", "N", "N", "N", "N", "N", "B", "B", "B", "N", "B", "B", "N", "N", "B", "B", "N", "B", "N", "N", "N", "B", "B", "B", "B", "N", "N", "N", "B", "N", "B", "B", "B", "N", "B", "N", "N", "N", "N", "N", "N", "N", "B", "B", "B", "B", "B", "B", "N", "N", "N", "N", "N", "N", "B", "B", "B", "B", "B", "B", "N", "N", "N", "N", "N", "N", "B", "B", "B", "B", "B", "B", "N", "N", "N", "N", "N", "N", "B", "B", "B", "B", "B", "B", "N", "N", "N", "N", "N", "N", "B", "B", "B", "B", "B", "B", "N", "N", "N", "N", "N", "N", "B", "B", "B", "B", "B", "B", "B", "N", "B", "B", "B", "N", "N", "N", "N", "B", "N", "B", "B", "B", "B", "N", "N", "B", "N", "N", "B", "B", "N", "N", "N", "B", "B", "B", "N", "B", "N", "N", "N", "B", "B", "N", "B", "B", "B", "B", "B", "B", "N", "N", "N", "N", "N", "N", "Pd", "La", "Pd", "Pd", "Pd", "Pd", "La", "Pd", "Pd", "Pd", "Pd", "Pd", "La", "Pd", "Pd", "Pd", "Pd", "Pd", "La", "Pd", "Pd", "Pd", "Pd", "Pd", "La", "Pd"], "cartesian_positions_angstrom": [[3.056, 10.727, -12.657], [0.479, 10.446, -12.507], [1.676, 4.368, -11.902], [4.163, 2.848, -11.62], [4.481, 8.184, -11.526], [1.551, 1.449, -10.602], [2.817, 6.342, -10.403], [1.893, 9.078, -10.367], [4.201, 0.067, -10.209], [0.288, 5.987, -10.047], [1.326, 0.842, -8.322], [1.259, 4.458, -8.324], [3.829, 4.414, -8.337], [3.819, 8.084, -8.287], [5.103, 7.306, -8.256], [1.277, 8.085, -8.241], [3.866, 0.856, -8.224], [2.562, 7.31, -8.191], [0.031, 0.11, -8.136], [2.542, 3.786, -8.08], [2.597, 0.154, -8.061], [5.108, 3.771, -8.057], [3.845, 9.016, -7.05], [2.56, 6.278, -7.056], [5.103, 6.292, -7.049], [2.564, 9.898, -7.043], [2.55, 2.692, -7.046], [0.011, 9.903, -7.036], [3.835, 5.409, -7.047], [1.289, 1.806, -7.041], [1.274, 5.425, -7.032], [0.013, 2.678, -7.039], [3.842, 1.836, -7.018], [1.277, 9.01, -7.006], [3.823, 8.123, -5.752], [1.277, 0.899, -5.753], [2.56, 7.211, -5.733], [5.097, 7.222, -5.738], [3.836, 4.505, -5.749], [-0.001, -0.006, -5.731], [1.28, 8.109, -5.731], [3.829, 0.902, -5.743], [1.273, 4.509, -5.749], [2.555, -0.009, -5.717], [2.553, 3.616, -5.712], [0.006, 3.61, -5.709], [3.828, 9.02, -4.464], [2.558, 6.313, -4.472], [2.556, 2.705, -4.47], [5.114, 2.707, -4.469], [3.838, 1.808, -4.454], [5.111, 6.318, -4.474], [3.838, 5.415, -4.46], [1.273, 9.023, -4.457], [1.28, 1.805, -4.46], [5.103, 9.924, -4.481], [1.278, 5.416, -4.462], [2.552, 9.922, -4.471], [3.832, 4.517, -3.194], [3.832, 8.13, -3.194], [3.832, 0.903, -3.194], [1.278, 4.517, -3.194], [1.278, 8.13, -3.194], [1.278, 0.903, -3.194], [0.0, 7.227, -3.194], [0.0, 0.0, -3.194], [0.0, 3.613, -3.194], [2.555, 7.227, -3.194], [2.555, 0.0, -3.194], [2.555, 3.613, -3.194], [0.0, 6.323, -1.916], [0.0, 9.936, -1.916], [0.0, 2.71, -1.916], [2.555, 6.323, -1.916], [2.555, 9.936, -1.916], [2.555, 2.71, -1.916], [1.278, 9.033, -1.916], [1.278, 1.807, -1.916], [1.278, 5.42, -1.916], [3.832, 9.033, -1.916], [3.832, 1.807, -1.916], [3.832, 5.42, -1.916], [1.278, 8.13, -0.639], [1.278, 0.903, -0.639], [1.278, 4.517, -0.639], [3.832, 8.13, -0.639], [3.832, 0.903, -0.639], [3.832, 4.517, -0.639], [2.555, 0.0, -0.639], [2.555, 3.613, -0.639], [2.555, 7.227, -0.639], [5.11, 0.0, -0.639], [5.11, 3.613, -0.639], [5.11, 7.227, -0.639], [2.555, 9.936, 0.639], [2.555, 2.71, 0.639], [2.555, 6.323, 0.639], [0.0, 9.936, 0.639], [0.0, 2.71, 0.639], [0.0, 6.323, 0.639], [3.832, 1.807, 0.639], [3.832, 5.42, 0.639], [3.832, 9.033, 0.639], [1.278, 1.807, 0.639], [1.278, 5.42, 0.639], [1.278, 9.033, 0.639], [3.832, 0.903, 1.916], [3.832, 4.517, 1.916], [3.832, 8.13, 1.916], [1.278, 0.903, 1.916], [1.278, 4.517, 1.916], [1.278, 8.13, 1.916], [0.0, 3.613, 1.916], [0.0, 7.227, 1.916], [0.0, 0.0, 1.916], [2.555, 3.613, 1.916], [2.555, 7.227, 1.916], [2.555, 0.0, 1.916], [0.0, 2.71, 3.194], [0.0, 6.323, 3.194], [0.0, 9.936, 3.194], [2.555, 2.71, 3.194], [2.555, 6.323, 3.194], [2.555, 9.936, 3.194], [1.278, 5.42, 3.194], [1.278, 9.033, 3.194], [1.278, 1.807, 3.194], [3.832, 5.42, 3.194], [3.832, 9.033, 3.194], [3.832, 1.807, 3.194], [5.112, 7.235, 4.456], [1.277, 4.505, 4.462], [2.554, 3.598, 4.459], [2.543, 7.236, 4.45], [-0.002, 3.601, 4.457], [3.827, 8.128, 4.473], [3.827, 4.507, 4.47], [3.829, 0.893, 4.481], [1.27, 8.143, 4.477], [2.556, -0.006, 4.469], [1.276, 0.891, 4.488], [-0.004, -0.005, 4.469], [1.271, 5.424, 5.684], [3.829, 5.427, 5.698], [3.824, 9.032, 5.724], [-0.003, 6.322, 5.731], [2.553, 2.687, 5.746], [1.274, 9.04, 5.733], [-0.006, 2.691, 5.748], [2.547, 6.326, 5.734], [1.275, 1.788, 5.751], [3.829, 1.786, 5.74], [2.552, 9.933, 5.777], [-0.01, 9.924, 5.77], [1.269, 4.49, 6.992], [2.544, 3.601, 7.009], [-0.002, 3.603, 7.011], [-0.002, 7.224, 7.011], [3.826, 4.486, 7.01], [2.55, 7.231, 7.015], [3.83, 8.085, 7.056], [1.27, 0.866, 7.092], [1.273, 8.091, 7.065], [2.548, 0.002, 7.09], [-0.011, 0.002, 7.081], [3.822, 0.883, 7.093], [1.27, 5.572, 7.988], [3.825, 5.553, 8.032], [3.824, 9.164, 8.098], [1.268, 9.166, 8.128], [3.824, 1.973, 8.208], [1.267, 1.902, 8.25], [2.528, 2.725, 8.28], [0.007, 2.726, 8.276], [-0.003, 6.212, 8.302], [2.542, 6.213, 8.297], [2.552, 9.833, 8.373], [-0.014, 9.839, 8.369], [1.22, 0.994, 10.408], [1.236, 3.945, 10.314], [3.769, 1.848, 10.364], [5.078, 7.021, 10.395], [2.525, 6.93, 10.431], [3.892, 4.768, 11.577], [3.809, 9.977, 11.233], [1.268, 8.622, 12.079], [2.461, 2.614, 12.559], [5.02, 2.392, 12.63], [3.831, 7.257, 12.78], [1.358, 0.262, 13.271], [1.28, 5.856, 13.685], [3.842, 4.292, 14.247], [2.53, 8.984, 14.446], [-0.027, 9.032, 14.424], [1.27, 2.805, 14.958], [3.785, 6.822, 15.528], [3.819, 1.39, 15.498], [1.255, 10.855, 16.02], [0.138, 4.775, 16.515], [2.681, 4.515, 16.654], [3.799, 9.318, 16.797], [1.136, 2.524, 17.672], [1.286, 7.707, 17.295], [3.902, 6.305, 18.305]]}, "structure_relaxed_in_r2scan": {"lattice_angstrom": [[5.11, 0.0, 0.0], [0.0, 10.84, 0.0], [-0.301, 0.624, 30.929]], "species": ["Pd", "Pd", "Pd", "La", "Pd", "Pd", "Pd", "La", "Pd", "Pd", "N", "N", "N", "N", "B", "N", "N", "B", "B", "B", "B", "B", "B", "N", "N", "N", "N", "N", "B", "B", "B", "N", "B", "B", "N", "N", "B", "B", "N", "B", "N", "N", "N", "B", "B", "B", "B", "N", "N", "N", "B", "N", "B", "B", "B", "N", "B", "N", "N", "N", "N", "N", "N", "N", "B", "B", "B", "B", "B", "B", "N", "N", "N", "N", "N", "N", "B", "B", "B", "B", "B", "B", "N", "N", "N", "N", "N", "N", "B", "B", "B", "B", "B", "B", "N", "N", "N", "N", "N", "N", "B", "B", "B", "B", "B", "B", "N", "N", "N", "N", "N", "N", "B", "B", "B", "B", "B", "B", "N", "N", "N", "N", "N", "N", "B", "B", "B", "B", "B", "B", "B", "N", "B", "B", "B", "N", "N", "N", "N", "B", "N", "B", "B", "B", "B", "N", "N", "B", "N", "N", "B", "B", "N", "N", "N", "B", "B", "B", "N", "B", "N", "N", "N", "B", "B", "N", "B", "B", "B", "B", "B", "B", "N", "N", "N", "N", "N", "N", "Pd", "La", "Pd", "Pd", "Pd", "Pd", "La", "Pd", "Pd", "Pd", "Pd", "Pd", "La", "Pd", "Pd", "Pd", "Pd", "Pd", "La", "Pd", "Pd", "Pd", "Pd", "Pd", "La", "Pd"], "cartesian_positions_angstrom": [[2.938, 10.673, -12.595], [0.365, 10.49, -12.492], [1.642, 4.391, -11.912], [4.141, 2.785, -11.696], [4.378, 8.16, -11.567], [1.491, 1.432, -10.547], [2.752, 6.332, -10.356], [1.738, 8.99, -10.47], [4.091, -0.012, -10.149], [0.212, 5.974, -10.035], [1.304, 0.869, -8.308], [1.253, 4.466, -8.295], [3.825, 4.428, -8.303], [3.816, 8.1, -8.285], [5.09, 7.307, -8.293], [1.273, 8.093, -8.252], [3.848, 0.881, -8.233], [2.565, 7.314, -8.235], [0.009, 0.117, -8.171], [2.539, 3.785, -8.09], [2.585, 0.156, -8.111], [5.1, 3.776, -8.061], [3.836, 9.025, -7.078], [2.55, 6.297, -7.049], [5.098, 6.307, -7.041], [2.56, 9.921, -7.042], [2.542, 2.708, -7.04], [0.009, 9.918, -7.045], [3.828, 5.438, -7.049], [1.28, 1.812, -7.056], [1.264, 5.446, -7.042], [0.003, 2.698, -7.032], [3.833, 1.839, -7.046], [1.276, 9.021, -7.051], [3.831, 8.13, -5.75], [1.277, 0.906, -5.752], [2.555, 7.232, -5.749], [5.104, 7.231, -5.754], [3.83, 4.518, -5.734], [-0.003, -0.003, -5.749], [1.276, 8.128, -5.742], [3.833, 0.917, -5.746], [1.273, 4.516, -5.736], [2.558, 0.006, -5.74], [2.552, 3.627, -5.722], [-0.002, 3.626, -5.716], [3.831, 9.029, -4.479], [2.549, 6.323, -4.47], [2.553, 2.707, -4.471], [5.108, 2.705, -4.469], [3.83, 1.802, -4.468], [5.108, 6.324, -4.471], [3.829, 5.431, -4.465], [1.277, 9.029, -4.475], [1.277, 1.801, -4.472], [5.109, 9.936, -4.472], [1.273, 5.425, -4.468], [2.554, 9.938, -4.474], [3.832, 4.517, -3.194], [3.832, 8.13, -3.194], [3.832, 0.903, -3.194], [1.278, 4.517, -3.194], [1.278, 8.13, -3.194], [1.278, 0.903, -3.194], [0.0, 7.227, -3.194], [0.0, 0.0, -3.194], [0.0, 3.613, -3.194], [2.555, 7.227, -3.194], [2.555, 0.0, -3.194], [2.555, 3.613, -3.194], [0.0, 6.323, -1.916], [0.0, 9.936, -1.916], [0.0, 2.71, -1.916], [2.555, 6.323, -1.916], [2.555, 9.936, -1.916], [2.555, 2.71, -1.916], [1.278, 9.033, -1.916], [1.278, 1.807, -1.916], [1.278, 5.42, -1.916], [3.832, 9.033, -1.916], [3.832, 1.807, -1.916], [3.832, 5.42, -1.916], [1.278, 8.13, -0.639], [1.278, 0.903, -0.639], [1.278, 4.517, -0.639], [3.832, 8.13, -0.639], [3.832, 0.903, -0.639], [3.832, 4.517, -0.639], [2.555, 0.0, -0.639], [2.555, 3.613, -0.639], [2.555, 7.227, -0.639], [5.11, 0.0, -0.639], [5.11, 3.613, -0.639], [5.11, 7.227, -0.639], [2.555, 9.936, 0.639], [2.555, 2.71, 0.639], [2.555, 6.323, 0.639], [0.0, 9.936, 0.639], [0.0, 2.71, 0.639], [0.0, 6.323, 0.639], [3.832, 1.807, 0.639], [3.832, 5.42, 0.639], [3.832, 9.033, 0.639], [1.278, 1.807, 0.639], [1.278, 5.42, 0.639], [1.278, 9.033, 0.639], [3.832, 0.903, 1.916], [3.832, 4.517, 1.916], [3.832, 8.13, 1.916], [1.278, 0.903, 1.916], [1.278, 4.517, 1.916], [1.278, 8.13, 1.916], [0.0, 3.613, 1.916], [0.0, 7.227, 1.916], [0.0, 0.0, 1.916], [2.555, 3.613, 1.916], [2.555, 7.227, 1.916], [2.555, 0.0, 1.916], [0.0, 2.71, 3.194], [0.0, 6.323, 3.194], [0.0, 9.936, 3.194], [2.555, 2.71, 3.194], [2.555, 6.323, 3.194], [2.555, 9.936, 3.194], [1.278, 5.42, 3.194], [1.278, 9.033, 3.194], [1.278, 1.807, 3.194], [3.832, 5.42, 3.194], [3.832, 9.033, 3.194], [3.832, 1.807, 3.194], [5.112, 7.231, 4.462], [1.278, 4.51, 4.458], [2.555, 3.598, 4.472], [2.555, 7.231, 4.463], [0.001, 3.598, 4.472], [3.834, 8.13, 4.467], [3.833, 4.507, 4.463], [3.834, 0.897, 4.481], [1.279, 8.133, 4.472], [2.556, 0.001, 4.483], [1.279, 0.897, 4.482], [0.001, 0.001, 4.483], [1.279, 5.427, 5.696], [3.833, 5.418, 5.714], [3.833, 9.049, 5.726], [-0.001, 6.326, 5.726], [2.556, 2.7, 5.748], [1.279, 9.053, 5.74], [-0.001, 2.699, 5.747], [2.558, 6.327, 5.727], [1.278, 1.797, 5.772], [3.832, 1.798, 5.771], [2.559, 9.94, 5.764], [-0.002, 9.939, 5.762], [1.277, 4.518, 6.982], [2.549, 3.614, 7.035], [0.006, 3.614, 7.031], [0.003, 7.231, 7.02], [3.832, 4.505, 7.006], [2.555, 7.233, 7.023], [3.835, 8.094, 7.027], [1.278, 0.882, 7.098], [1.279, 8.104, 7.043], [2.56, 0.021, 7.115], [-0.003, 0.022, 7.113], [3.833, 0.903, 7.108], [1.276, 5.595, 7.991], [3.83, 5.546, 8.074], [3.834, 9.157, 8.077], [1.277, 9.146, 8.151], [3.834, 1.993, 8.292], [1.275, 1.908, 8.312], [2.534, 2.758, 8.272], [0.019, 2.76, 8.268], [-0.001, 6.246, 8.263], [2.554, 6.246, 8.264], [2.567, 9.823, 8.336], [-0.011, 9.829, 8.33], [1.229, 0.976, 10.398], [1.251, 3.934, 10.346], [3.771, 1.717, 10.4], [5.091, 7.036, 10.302], [2.538, 6.898, 10.354], [3.933, 4.85, 11.61], [3.803, 9.913, 11.098], [1.276, 8.632, 12.044], [2.491, 2.698, 12.548], [5.061, 2.485, 12.595], [3.843, 7.397, 12.682], [1.341, 0.297, 13.21], [1.315, 5.913, 13.675], [3.896, 4.278, 14.276], [2.542, 9.021, 14.402], [-0.007, 9.035, 14.4], [1.296, 2.85, 14.97], [3.768, 6.856, 15.492], [3.837, 1.337, 15.308], [1.263, 10.914, 16.005], [0.213, 4.88, 16.484], [2.746, 4.539, 16.649], [3.811, 9.44, 16.735], [1.171, 2.585, 17.663], [1.299, 7.741, 17.197], [3.927, 6.315, 18.318]]}}], "notes_on_the_results": {"notes": ["the search could add or remove atoms at the chemical potentials given, as if from a reservoir, and the interface energy includes what that gained; had the two crystals been their only source, with pure elements left over, the same cells would give 3.59 J/m², or less if those elements reacted in turn"]}, "run_times": ["structure search with the learned potential PET-MAD (204 atoms): 944 s on 16 vCPUs (Intel Xeon).", "r²SCAN relaxation in our DFT code (204 atoms): 1,149 s on 16 vCPUs (Intel Xeon).", "r²SCAN single point in our DFT code (204 atoms): 1,325 s on 16 vCPUs (Intel Xeon)."]}